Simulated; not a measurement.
{"formula": "Nb6MoZn", "space_group": "I4/mmm", "property": "Bader charges", "method": {"name": "r²SCAN, with Bader's analysis of the density", "program": "our DFT code", "known_error": "In our tests on over 100 crystals, our DFT code's and VASP's mean charges of an element differed by 0.01 e in the median, and by about 0.3 e at most, in perchlorates, where our DFT code's match a calculation with all the electrons."}, "notes": ["Sites are numbered by element in the order of the structure's list, and are given only where an element's atoms differ by 0.05 e or more.", "A Bader charge is not an oxidation state: in a salt it's usually smaller, and in an alloy it also counts how the atoms share the space.", "Our own script averages the atoms' charges, and gives any maximum of the density on a bond between two like atoms of a non-metal or metalloid to those atoms.", "Electrons between the atoms, as in an electride, count as an atom's unless the density has a maximum there."], "structure": {"cell": {"a": 4.622, "c": 12.956}, "sites": [["Nb", "4e", 0, 0, 0.2494], ["Nb", "8g", 0, 0.5, 0.1233], ["Mo", "2a", 0, 0, 0], ["Zn", "2b", 0, 0, 0.5]], "relaxed_in": "r²SCAN", "starting_structure": "a calculated one from the Alexandria database"}, "values": {"mean_charges_e": {"Nb": 0.22, "Mo": -0.77, "Zn": -0.56}, "charges_of_unlike_sites_e": {"Nb1": 0.02, "Nb2": 0.33}, "mean_basin_volumes_Å3": {"Nb": 17.1, "Mo": 20.0, "Zn": 15.7}}, "ground_state": {"method": "r²SCAN", "program": "our DFT code", "energy_above_hull_meV_per_atom": 98, "magnetic_order": "none"}, "run_times": {"this_property": ["Our DFT code, r²SCAN single point with Bader charges (8 atoms, 800 k-points): 40 s on 4 vCPUs (Intel Xeon)."]}}